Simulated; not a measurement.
{"title": "A matched pair for the selective deposition of HfO₂: HfCl₄, with SiMe₂(NMe₂)₂ as the inhibitor, on TaN(100) and on SiO₂", "precursor": "HfCl₄ [hafnium tetrachloride]", "inhibitor": "SiMe₂(NMe₂)₂ [bis(dimethylamino)dimethylsilane]", "co-reactant": "H₂O [water]", "series": ["Selective deposition: HfCl₄ [hafnium tetrachloride], after SiMe₂(NMe₂)₂ [bis(dimethylamino)dimethylsilane], on two surfaces. The first is each member in turn, and the second is amorphous SiO₂ with 4.1 OH per nm²", "Selective deposition: HfCl₄ [hafnium tetrachloride], after each inhibitor, on two surfaces. The first is bare cubic TaN(100), distorted, and the second is amorphous SiO₂ with 4.1 OH per nm²"], "method": "Plane-wave PAW DFT, on periodic slabs. Learned potentials quenched any glass and proposed the poses and paths, and r²SCAN+rVV10 refined the lowest, so it gives the structures, bond lengths and charges. The other functionals' energies are single points on those structures, with hybrids only where the slab has a gap. A lower pose or path may exist, and only a few sorts of first reaction were searched. On a layer those were up to three sorts at what is left of the surface, and one attack on the inhibitor.", "known_errors": "Such calculations failed our test of whether they predict a measured selectivity. A kinetic rule, which we fixed beforehand, turned their energies into a call of growth on one surface, on the other, or with no selectivity. It was right for 22 of 50 published cases (44%), where always saying “no selectivity” is right for 25. Of the 25 selective cases it got 6 and had 3 backwards, and it called 9 of the other 25 selective. Where all the functionals agreed it was right for 19 of 38. On 24 further cases it got 11, as does that same guess. This tests the slabs, the energies and that rule together, and says nothing of any one energy's accuracy. The simpler comparisons of rates that are given here weren't tested themselves, and neither they nor the methods' agreement should be read as a forecast of whether or where a film grows. Each surface is one small, ideal patch, which is taken to stay as it is. A rate is that of the most reactive site that was found, however scarce, so a face with few such sites can seem as reactive as one with many. Steps, grain boundaries, dirt, later reactions, the precursor's decomposition in the gas and the growth of nuclei are left out, so a ratio of first steps' rates isn't a film's selectivity. This method's transition states missed our check against measurements: r²SCAN+rVV10 put 18 of 19, mostly of small molecules on silicon and metals, lower against the gas than experiments do, and was off by 0.38 eV on average (76% of their mean size, or 3.7 decades in a rate at 250 °C), and rev-vdW-DF2 by 0.30 eV (59%). A second check judged r²SCAN+rVV10's mean errors by pass marks that we fixed beforehand. Its measurements are mostly of small molecules, and its desorptions mostly of weakly bound ones, near 200 K. The 55 free-energy barriers to desorption from metals were 22% off, mostly too high, which passes, but is no better than guessing one value for all (rev-vdW-DF2 was 30% off, mostly too low, and misses). Without Au and Ag r²SCAN+rVV10's error is 32%, which would miss. The 31 on bare oxides and graphite were 18% off, which passes (rev-vdW-DF2 was 29% off, and misses). The 20 prefactors of desorption were 1.5 decades off, mostly too high, which only just passes, but is no better than guessing one value for all. The 16 free-energy barriers to a first reaction on metals were 26% off, mostly too low, which misses (rev-vdW-DF2 was 26% off, mostly too low, and misses). The 14 free-energy barriers to a layer's decomposition on metals were 51% off, mostly too high, which misses, and is no better than guessing one value for all (rev-vdW-DF2 was 50% off, and misses). The worst was four times too high, in a perfect layer that left its fragments no free site, and 3 more layers gave no value. The 10 chances that a precursor reacts at a collision were 4.2 decades off, too high in 8, which misses, and is no better than guessing one value for all (rev-vdW-DF2 was 4.0 decades off, too high in 8, and misses). About half of those references are our estimates from the dose that saturates a face, whereas the calculation is for its best site. The 12 chances that H₂ or CH₄ reacts at a collision with a metal were 1.6 decades off, too high in 12, which passes (rev-vdW-DF2 was 1.0 decades off, too high in 10, and passes). The 43 full layers' densities were 27% off, which misses. On metals the outcome was right for 42 of 43 molecules that react on heating, and 18 of 27 that leave whole, which misses. Another 5 of its slowest cases hadn't ended. No rate was checked for a precursor of Mo, Ru or Hf, on a native oxide, or for any precursor on a layer. The TaN(100) slab isn't in its lowest form. The values here count from the slab as it was prepared, unless they say otherwise. We didn't test whether a state has taken a lower form. Our TaN(100) has only three planes, which may be too few. The SiO₂ slab isn't in its lowest form. The values here count from the slab as it was prepared, unless they say otherwise.", "definitions": "Energies are electronic ones, in eV, with no zero-point term. A binding energy, a top and a reaction energy count from the surface and the molecule apart, and are negative where they lie lower. A reaction's top is its highest saddle, or what stands in for one, and its products may lie higher still. Its barrier is that top above the whole molecule's bound state, as it's given. No barrier was searched between that state and the gas or a path's start, so the desorption barrier is taken as the binding's size. A reaction's values are those of the site where its path was followed, and its product may lie lower at another. A table of the fastest reaction's rates takes each method's own fastest at each temperature. But on a layer each reaction's way in from the gas was followed too, and gives the top where it's the harder step. A layer's loss counts from the intact layer, with any co-reactant apart. It's that of one of the better-held molecules, so a weaker one may go sooner, and the last ones later. A method that has no value for it is given r²SCAN+rVV10's in the fates. Those and the uptakes are a freshly dosed layer's, before any co-reactant. A star marks what is bound to the surface, and ·H a molecule or ligand that has taken up a hydrogen.", "rates": {"about": "Rates are by transition-state theory, from each named method's energies on r²SCAN+rVV10's structures, with a value for each temperature. The spread is the range of the methods' logarithms. rev-vdW-DF2 and optB88-vdW are close kin, so their agreement shows little. Gases are ideal, with their translation, rigid rotation, symmetry number and spin. Calculated vibrations are r²SCAN+rVV10's harmonic ones, of the whole molecule and of the surface's light atoms that it engages. A small imaginary one counts as real, and any under 50 cm⁻¹ is raised to that. Vibrations from the clean face are r²SCAN+rVV10's harmonic ones for the same sort of state without the inhibitor, so they leave out any entropy that crowding takes. Estimated vibrations come from a rule of ours, which turns a gas's rigid motions into soft vibrations and is fitted to calculated ones, so their prefactors are only typical ones. On 919 calculated states, most of them outside that fit, it misses the free energy's thermal part by 12% on average (about 13-fold in a rate at 280 °C), and by far more with bulky ligands, so it's shifted to match a like calculated state where there is one. Every site is taken to cover 0.2 nm², to match the calculated one, to ignore its neighbours and to trap each molecule that strikes it while it's empty. Desorption follows from that by detailed balance. “At once” marks a constant over kT/h, about 10¹³ s⁻¹, where this theory fails and no spread is given. A reaction's rate is how fast an unreacted site is converted for good, if that were its only reaction. A product can fall back until its by-product leaves, or until a further step uses it up, which is assumed to take a second. Only the time that a site spends unreacted is counted, so a rate can exceed that step's. A layer's group that leaves as a molecule counts as lost only once it's in the gas. The rate includes the wait for a molecule, so it can't exceed the collisions, and methods that all reach that limit may still differ on the barrier. Tunnelling, other conformers and a weakly bound molecule's free gliding are left out, so the spread isn't the whole error. These are single steps on an ideal face, and not rates of growth.", "celsius": [150, 250, 350], "pressures_Pa": {"precursor": 10, "inhibitor": 100, "co-reactant": 100}}, "surfaces": {"TaN(100)": {"is": "bare cubic TaN(100), distorted", "note": "Real cubic TaN has vacancies. This perfect, thin slab distorts, which lifts one top N in four and lowers the energy by about 0.17 eV for each top Ta. That pattern is this cell's, not a measured one, and an adsorbate can change it.", "work_function_eV": {"r²SCAN+rVV10": 3.34}}, "SiO₂": {"is": "amorphous SiO₂ with 4.1 OH per nm²", "note": "This is one patch of 1.5 nm² of one glass, whose sites differ from each other and from other patches'. It has strained small rings, and hollows about 5 Å deep.", "slab's_band_edges_from_the_vacuum_eV": {"r²SCAN+rVV10": {"highest_filled": -8.15, "lowest_empty": -1.93}, "HSE06-D3(BJ)": {"highest_filled": -9.09, "lowest_empty": -1.75}}}}, "precursor_on_the_clean_surfaces": {"TaN(100)": {"cell": "1.54 nm², 96 atoms before the gas, 3×3 k-points and 510 eV", "whole_molecule": {"held_by": "1 bond between its Hf and the face's N and 4 bonds between its Cl and the face's Ta", "shortest_distances_Å": {"its Hf to the face's N": 2.07, "its Cl to the face's Ta": 2.53}, "its_most_stretched_bond": "Hf–Cl, by 9%", "bader_charge_of_the_bound_molecule_e": -0.74, "binding_energy_eV": {"r²SCAN+rVV10": -4.22, "rev-vdW-DF2": -3.62, "optB88-vdW": -3.67, "spread": "0.60 eV (14%)"}, "vibrations": "calculated", "desorption": {"log10_prefactor_per_second_at_250_C": 18.7, "log10_rate_constant_per_second": {"r²SCAN+rVV10": [-30.2, -20.8, -14.5], "rev-vdW-DF2": [-23.0, -15.0, -9.6], "optB88-vdW": [-23.7, -15.5, -10.1], "spread": [7.2, 5.8, 4.9]}}}, "fastest_reaction_by_r²SCAN+rVV10_at_250_C": {"equation": "HfCl₄ → HfCl₃* + Cl*", "doubts": ["Some of these results are doubtful; see the notes after them."], "sort": "scission of its Hf–Cl bond", "lengths_at_its_top_Å": {"Hf–Cl, parting": 3.65}, "bader_charge_of_the_gas's_atoms_at_its_end_e": -0.91, "reaction_energy_eV": {"r²SCAN+rVV10": -3.59, "rev-vdW-DF2": -2.85, "optB88-vdW": -3.05, "spread": "0.74 eV (21%)"}, "vibrations": "calculated", "log10_prefactor_per_second_at_250_C": 13.0, "notes_on_the_results": {"doubts": ["An approximate top stands in for its transition state, so its rate is rough. By r²SCAN+rVV10 at 250 °C its product mostly falls back, so its rate rests on the assumed further step, and would be higher if that is quicker.", "Its saddle is DFT's version of a proposed path's top, and wasn't joined to the reactants and the product, so a higher one may lie on the way.", "Its reaction energy is that of a lower form of the product, to which no way was calculated."]}}}, "SiO₂": {"cell": "1.45 nm², 101 atoms before the gas, 1×1 k-points and 540 eV", "whole_molecule": {"held_by": "2 bonds between its Hf and the face's O and 2 hydrogen bonds between its Cl and the face's H", "shortest_distances_Å": {"its Hf to the face's O": 2.32, "its Cl to the face's H": 2.36}, "its_most_stretched_bond": "Hf–Cl, by 6%", "bader_charge_of_the_bound_molecule_e": -0.04, "binding_energy_eV": {"r²SCAN+rVV10": -1.32, "rev-vdW-DF2": -1.03, "optB88-vdW": -1.28, "HSE06-D3(BJ)": -1.36, "ωB97M-V": -1.44, "spread": "0.41 eV (31%)"}, "vibrations": "calculated", "desorption": {"log10_prefactor_per_second_at_250_C": 17.4, "log10_rate_constant_per_second": {"r²SCAN+rVV10": [3.0, 5.7, 7.6], "rev-vdW-DF2": [6.4, 8.5, 9.9], "optB88-vdW": [3.5, 6.2, 8.0], "HSE06-D3(BJ)": [2.5, 7.3], "ωB97M-V": [1.6, 4.6]}}}, "fastest_reaction_by_r²SCAN+rVV10_at_250_C": {"equation": "O–H* + HfCl₄ → O–HfCl₃* + HCl", "sort": "exchange of its Cl with the face's O–H", "lengths_at_its_top_Å": {"O–H, parting": 1.39, "H–Cl, forming": 1.43, "Hf–O, forming": 2.1}, "reaction_energy_with_the_by_product_in_the_gas_eV": {"r²SCAN+rVV10": -0.56, "rev-vdW-DF2": -0.43, "optB88-vdW": -0.59, "HSE06-D3(BJ)": -0.66, "ωB97M-V": -0.67, "spread": "0.24 eV (43%)"}, "desorption_barrier_of_the_by_product_eV": {"r²SCAN+rVV10": 0.5, "rev-vdW-DF2": 0.4, "optB88-vdW": 0.49, "HSE06-D3(BJ)": 0.43, "ωB97M-V": 0.49, "spread": "0.10 eV (20%)"}, "vibrations": "calculated", "log10_prefactor_per_second_at_250_C": 12.5}}}, "inhibitor_on_the_clean_surfaces": {"SiO₂": {"cell": "1.45 nm², 101 atoms before the gas, 1×1 k-points and 540 eV", "whole_molecule": {"held_by": "2 hydrogen bonds between its N and the face's H", "shortest_distances_Å": {"its N to the face's H": 1.6}, "bader_charge_of_the_bound_molecule_e": 0.17, "binding_energy_eV": {"r²SCAN+rVV10": -1.3, "rev-vdW-DF2": -1.23, "optB88-vdW": -1.45, "HSE06-D3(BJ)": -1.28, "ωB97M-V": -1.21, "spread": "0.24 eV (18%)"}, "vibrations": "calculated", "desorption": {"log10_prefactor_per_second_at_250_C": 20.2, "log10_rate_constant_per_second": {"r²SCAN+rVV10": [5.7, 8.5, 10.3], "rev-vdW-DF2": [6.5, 9.1, 10.9], "optB88-vdW": [3.9, 7.0, 9.1], "HSE06-D3(BJ)": [5.9, 8.6, 10.4], "ωB97M-V": [9.3]}}}, "fastest_reaction_by_r²SCAN+rVV10_at_250_C": {"equation": "O–H* + SiMe₂(NMe₂)₂ → O–SiMe₂(NMe₂)* + HNMe₂", "sort": "exchange of its NMe₂ with the face's O–H", "lengths_at_its_top_Å": {"O–H, parting": 1.95, "H–N, forming": 1.02, "Si–O, forming": 2.2}, "desorption_barrier_of_the_by_product_eV": {"r²SCAN+rVV10": 0.41, "rev-vdW-DF2": 0.37, "optB88-vdW": 0.54, "HSE06-D3(BJ)": 0.41, "ωB97M-V": 0.45, "spread": "0.17 eV (41%)"}, "vibrations": "calculated", "log10_prefactor_per_second_at_250_C": 11.3}}}, "inhibitor_layers": {"TaN(100)": {"form": "a layer of SiC₄H₁₂N and C₂H₆N from SiMe₂(NMe₂)₂, held by Si–N and N–Ta bonds (SiMe₂(NMe₂)₂ → SiC₄H₁₂N* + C₂H₆N*)", "doubts": ["Some of these results are doubtful; see the notes after them."], "molecules_in_the_cell": 2, "molecules_per_nm2": 1.3, "height_Å": 4.0, "bonds_to_the_face_of_its_largest_fragment": {"Si–N": {"for_each_molecule": 1.0, "mean_Å": 1.73}, "N–Ta": {"for_each_molecule": 1.0, "mean_Å": 2.4}}, "share_of_the_face_hidden_from_above": 0.8, "widest_opening_from_above_Å": 3.5, "widest_opening_with_one_missing_Å": 6.9, "energy_of_adding_the_first_eV": {"r²SCAN+rVV10": -2.71, "rev-vdW-DF2": -2.25, "optB88-vdW": -2.48, "spread": "0.46 eV (17%)"}, "loss_by_heat": {"equation": "C₄H₁₂NSi* → CH₃* + C₃H₉NSi*", "doubts": ["Only the scission of one of each molecule's Si–C bonds was searched. Its other bonds may part far sooner.", "Some of these results are doubtful; see the notes after them."], "reaction_energy_eV": {"r²SCAN+rVV10": 0.35, "rev-vdW-DF2": 0.48, "optB88-vdW": 0.48, "spread": "0.13 eV (37%)"}, "vibrations": "calculated and estimated", "log10_rate_of_crossing_its_top_per_molecule_per_second": {"r²SCAN+rVV10": [-5.2, -1.8, 0.6], "rev-vdW-DF2": [-4.1, -0.9, 1.3], "optB88-vdW": [-5.1, -1.7, 0.7], "spread": [1.1, 0.9, 0.7]}, "notes_on_the_results": {"doubts": ["By r²SCAN+rVV10 at 250 °C its product mostly falls back, so its rate of crossing is an upper limit on its decomposing by this path.", "In C₄H₁₂NSi* → CH₃* + C₃H₉NSi* nothing was followed to the gas. Its products lie where the path ended, which may be far above their lowest places. So the molecule may decompose nearly as fast as it crosses that top."]}}, "notes_on_the_results": {"doubts": ["The program warned of the clean slab (uncompensated moments).", "The program warned of the cell with 1 molecule (changed order).", "The single point of the cell with 2 molecules lies 0.05 eV below its relaxation's last energy, so the two are in unlike electronic states.", "The program warned of the cell with 2 molecules (changed order).", "The program warned of the cell with 3 molecules (density in vacuum)."]}}, "SiO₂": {"form": "a layer of SiC₄H₁₂N from SiMe₂(NMe₂)₂, held by Si–O bonds, in place of some of the face's H (SiMe₂(NMe₂)₂ + H* → SiC₄H₁₂N* + C₂H₇N)", "molecules_in_the_cell": 3, "molecules_per_nm2": 2.1, "bonds_to_the_face": {"Si–O": {"for_each_molecule": 1.0, "mean_Å": 1.68}}, "share_of_the_face_hidden_from_above": 0.74, "widest_opening_from_above_Å": 4.0, "widest_opening_with_one_missing_Å": 6.1, "face's_protons_left_in_the_cell": {"O–H": 3}, "energy_of_adding_the_first_eV": {"r²SCAN+rVV10": -1.47, "rev-vdW-DF2": -1.4, "optB88-vdW": -1.56, "HSE06-D3(BJ)": -1.49, "ωB97M-V": -1.41, "spread": "0.16 eV (11%)"}, "loss_by_heat": {"equation": "C₄H₁₂NOSi* + H* → C₄H₁₃NOSi", "doubts": ["Some of these results are doubtful; see the notes after them."], "reaction_energy_with_the_by_product_in_the_gas_eV": {"r²SCAN+rVV10": 2.52, "rev-vdW-DF2": 2.26, "optB88-vdW": 2.59, "HSE06-D3(BJ)": 2.54, "ωB97M-V": 2.56, "spread": "0.33 eV (13%)"}, "vibrations": "calculated", "log10_rate_per_molecule_per_second": {"r²SCAN+rVV10": [-11.2, -6.6, -3.4], "rev-vdW-DF2": [-9.2, -4.9, -2.0], "optB88-vdW": [-10.5, -5.7], "HSE06-D3(BJ)": [-10.9, -6.3, -3.2], "ωB97M-V": [-10.9, -6.3, -3.2]}, "notes_on_the_results": {"doubts": ["Another proposed path, which might be lower, came to nothing in DFT.", "A path with a saddle 0.22 eV lower was passed over, for its poorer product or its other stages.", "The layer is crowded, in that its weakest molecule gains 0.5 eV less than a lone one in r²SCAN+rVV10. Any one molecule's loss can relieve that, so a fast loss may only thin the layer."]}}, "loss_by_H₂O": {"equation": "C₄H₁₂NSi* + H₂O → C₄H₁₃NOSi + H*", "doubts": ["Some of these results are doubtful; see the notes after them."], "reaction_energy_with_the_by_product_in_the_gas_eV": {"r²SCAN+rVV10": 0.35, "rev-vdW-DF2": 0.25, "optB88-vdW": 0.52, "HSE06-D3(BJ)": 0.47, "ωB97M-V": 0.52, "spread": "0.27 eV (77%)"}, "vibrations": "calculated", "log10_rate_per_molecule_per_second": {"r²SCAN+rVV10": [-10.5, -8.3, -6.8], "rev-vdW-DF2": [-10.3, -8.2], "optB88-vdW": [-10.3, -8.2], "HSE06-D3(BJ)": [-11.8, -9.4, -7.7], "ωB97M-V": [-11.7, -9.3, -7.7]}, "notes_on_the_results": {"doubts": ["The layer is crowded, in that its weakest molecule gains 0.5 eV less than a lone one in r²SCAN+rVV10. Any one molecule's loss can relieve that, so a fast loss may only thin the layer."]}}}}, "precursor_on_a_full_layer": {"TaN(100)": {"note": "These take the layer as given, though r²SCAN+rVV10 doesn't show it to stay at 350 °C.", "cell": "1.54 nm², with 150 atoms in the slab and its layer, 3×3 k-points and a cutoff of 510 eV", "whole_molecule": {"held_by": "bonding of its Hf to the face's N and bonding of its Cl to the face's Ta", "shortest_distances_Å": {"its Cl to the face's Ta": 2.62, "its Hf to the face's N": 2.1}, "height_of_its_Hf_above_the_undisturbed_layer's_highest_heavy_atom_Å": -0.7, "bader_charge_of_the_bound_molecule_e": -0.31, "binding_energy_eV": {"r²SCAN+rVV10": -1.82, "rev-vdW-DF2": -1.31, "optB88-vdW": -1.53, "spread": "0.51 eV (28%)"}, "vibrations": "estimated", "desorption": {"log10_prefactor_per_second_at_250_C": 18.8, "log10_rate_constant_per_second": {"r²SCAN+rVV10": [-2.1, 2.0, 4.7], "rev-vdW-DF2": [4.0, 6.8, 8.7], "optB88-vdW": [1.4, 4.7, 7.0], "spread": [6.1, 4.8, 4.0]}}}, "other_reactions": [{"equation": "HfCl₄ → HfCl₃* + Cl*", "r²SCAN+rVV10": {"reaction_energy_eV": -1.36}, "notes_on_the_results": {"doubts": ["At 250 °C its product mostly falls back."]}}]}, "SiO₂": {"cell": "1.45 nm², with 152 atoms in the slab and its layer, 1×1 k-points and a cutoff of 540 eV", "whole_molecule": {"held_by": "bonding of its Hf to the face's O, bonding of its Hf to an inhibitor's N and hydrogen bonding of its Cl to the face's H", "shortest_distances_Å": {"its Cl to the face's H": 2.38, "its Hf to an inhibitor's N": 2.51, "its Hf to the face's O": 2.29}, "height_of_its_Hf_above_the_undisturbed_layer's_highest_heavy_atom_Å": -0.4, "bader_charge_of_the_bound_molecule_e": -0.09, "binding_energy_eV": {"r²SCAN+rVV10": -1.1, "rev-vdW-DF2": -0.74, "optB88-vdW": -1.0, "HSE06-D3(BJ)": -1.06, "ωB97M-V": -1.35, "spread": "0.61 eV (55%)"}, "vibrations": "estimated", "desorption": {"log10_prefactor_per_second_at_250_C": 17.4, "log10_rate_constant_per_second": {"r²SCAN+rVV10": [4.7, 7.1, 8.8], "rev-vdW-DF2": [8.9, 10.5, 11.6], "optB88-vdW": [5.8, 8.1, 9.6], "HSE06-D3(BJ)": [5.1, 7.4, 9.0], "ωB97M-V": [1.6, 4.7]}}}}}, "precursor_on_a_layer_with_one_molecule_missing": {"SiO₂": {"cell": "1.45 nm², with 135 atoms in the slab and its layer, 1×1 k-points and a cutoff of 540 eV", "whole_molecule": {"held_by": "bonding of its Hf to the face's O, bonding of its Hf to an inhibitor's N and hydrogen bonding of its Cl to the face's H", "shortest_distances_Å": {"its Cl to the face's H": 2.46, "its Hf to an inhibitor's N": 2.49, "its Hf to the face's O": 2.26}, "height_of_its_Hf_above_the_undisturbed_layer's_highest_heavy_atom_Å": -0.7, "bader_charge_of_the_bound_molecule_e": -0.1, "binding_energy_eV": {"r²SCAN+rVV10": -1.16, "rev-vdW-DF2": -0.82, "optB88-vdW": -1.07, "ωB97M-V": -1.4}, "vibrations": "estimated", "desorption": {"log10_prefactor_per_second_at_250_C": 18.0, "log10_rate_constant_per_second": {"r²SCAN+rVV10": [4.1, 6.8, 8.5], "rev-vdW-DF2": [8.1, 10.0, 11.3], "optB88-vdW": [5.1, 7.6, 9.2], "HSE06-D3(BJ)": [3.6, 6.4, 8.2], "ωB97M-V": [4.4, 6.6]}}}, "fastest_reaction_by_r²SCAN+rVV10_at_250_C": {"equation": "O–H* + HfCl₄ → O–HfCl₃* + HCl", "doubts": ["Some of these results are doubtful; see the notes after them."], "sort": "exchange of its Cl with the face's O–H", "lengths_at_its_top_Å": {"O–H, parting": 2.2, "H–Cl, forming": 1.32, "Hf–O, forming": 2.01}, "reaction_energy_with_the_by_product_in_the_gas_eV": {"r²SCAN+rVV10": -0.53, "rev-vdW-DF2": -0.35, "optB88-vdW": -0.58, "HSE06-D3(BJ)": -0.57, "ωB97M-V": -0.74, "spread": "0.39 eV (74%)"}, "vibrations": "from the clean face and estimated", "log10_prefactor_per_second_at_250_C": 13.1, "notes_on_the_results": {"doubts": ["Its saddle is so flat that the precursor's and the reacting atoms' vibrations show no unstable mode, so it may be only a shoulder.", "In the learned potential its products didn't keep the equation's bonds while they lay together on the surface, so only their energy apart is given.", "The search met a form of the layer that lies 0.30 eV below the one that it was given, and its energies count from that."]}}, "other_reactions": [{"equation": "O–[C₄H₁₂NSi]* + HfCl₄ → O–HfCl₃* + [C₄H₁₂NSi]Cl, where the inhibitor's group is in square brackets", "r²SCAN+rVV10": {"reaction_energy_with_the_by_product_in_the_gas_eV": 0.0}, "notes_on_the_results": {"doubts": ["The search met a form of the layer that lies 0.30 eV below the one that it was given, and its energies count from that."]}}], "notes_on_the_results": {"doubts": ["The search met a form of the layer that lies 0.30 eV below the one that it was given, and its energies count from that."]}}}, "comparison": {"about": "These are calculated steps on ideal slabs, and no forecast of whether or where a film grows, even where the methods agree. A rule that we built on such steps called 22 of 50 published cases of selective deposition rightly (44%), where always saying “no selectivity” gets 25. What follows comes from the same states as the rates above. The precursor's uptake is how often an empty site gains it for at least a second. Where the bound molecule stays that long, every collision is assumed to count, less any that a calculated saddle before that state turns back. Otherwise it's the collisions times the chance of its likeliest reaction that leaves its central atom there. It has a range where a product can fall back or carry that atom off, or where the whole molecule, if it ignored its neighbours, would fill most sites but leaves within a second, as the further step that uses that state up takes a second or no time. Where r²SCAN+rVV10 has a by-product leave within that second, its calculated exit is the further step, and gives no range. By our own criterion the inhibitor stays where a lone molecule takes the layer's form within 100 s at 100 Pa, and then can't return to the gas within a second. A form that loses an H to a metal, or an acidic one to a bare metallic nitride's N or a metal's adsorbed O (whose hop to the metal is assumed), stays instead unless it's over 0.2 eV uphill in free energy, with that H adsorbed or gone as H₂ at 0.1 Pa, and always where we lack the H's energy. The layer is then taken to be complete, unless heat removes one of its molecules, or takes one over the top of a scission on a metal (other than a β hydrogen's), within a second, which may only thin it, and the precursor then has no rate. Nor has it where a form that wouldn't last crosses such a top, or loses one of two fragments other than H, sooner than it returns to the gas. Otherwise, where no form stays the surface is taken to be clean, though a few molecules may still break there, and where only another form does, whose layer wasn't calculated, the precursor has no rate. A layer is full by our own cut-off on what a further molecule gains, and a missing molecule's site is as it was before the inhibitor came. Further bonds, cross-links and reactions of a molecule's leftover ligands are left out, and only a few sorts of loss were searched. A form that has given off a by-product is assumed not to return, though on a hydroxylated oxide it might, by taking a neighbouring OH's proton.", "the_inhibitor's_fate": {"TaN(100)": {"note": "These leave out a possible way of decomposing, which wasn't searched.", "r²SCAN+rVV10": ["stays", "stays", "has no known fate (its layer's energies and a lone molecule's disagree)"]}, "SiO₂": {"r²SCAN+rVV10": ["stays", "stays", "stays"], "rev-vdW-DF2": ["stays", "stays", "stays"], "optB88-vdW": ["stays", "stays", "stays"], "HSE06-D3(BJ)": ["stays", "stays", "stays"], "ωB97M-V": ["stays", "stays", "stays"]}}, "log10_of_the_precursor's_uptake_on_TaN(100)_over_that_on_SiO₂": {"without the inhibitor": {"r²SCAN+rVV10": [0.0, 0.0, 0.0], "rev-vdW-DF2": [0.1, 0.4], "optB88-vdW": [0.0, 0.0, 0.1]}}, "at_250_C": {"the inhibitor": "By r²SCAN+rVV10, on TaN(100) the inhibitor stays, and on SiO₂ it stays. On TaN(100) heat breaks up a better-held molecule of the layer in very roughly 10^2 s (C₄H₁₂NSi* → CH₃* + C₃H₉NSi*, +0.4 eV), though its fragments may rejoin. What that leaves can differ from the calculated gap. On TaN(100) the layer may decompose far sooner than calculated, by a scission that wasn't searched. On TaN(100) each of its molecules keeps a reactive group on its Si, whose further reactions are left out. On TaN(100) no rate is given for the layer's loss by H₂O. On SiO₂ one more molecule would still lower the free energy, by up to 0.5 eV, so a real layer may be denser, and may block better. On SiO₂ each of its molecules keeps a reactive group on its Si, whose further reactions are left out. By rev-vdW-DF2 and optB88-vdW, on TaN(100) it has no known fate (its layer's energies and a lone molecule's disagree).", "without the inhibitor": "By r²SCAN+rVV10, on TaN(100) the precursor binds by 4.2 eV and stays, and is assumed to be taken up at every collision, which is an upper limit, as any barrier on its way in is left out. On SiO₂ the precursor is taken up by reacting (O–H* + HfCl₄ → O–HfCl₃* + HCl), at about 10^4 s⁻¹. Its calculated uptake is within tenfold on the two by all 3 methods. It's over 1 s⁻¹ on both by all 3 methods."}}, "run_times": {"about": "Measured hours of all the calculations that this pair draws on, most of which other records share. A card is a GPU.", "programs": ["dft", "dft", "PET-MAD-S 1.6.0", "simple-dftd3 1.7"], "r²SCAN+rVV10": {"core_hours": 4786.88}, "rev-vdW-DF2": {"core_hours": 237.1}, "optB88-vdW": {"core_hours": 291.13}, "HSE06-D3(BJ)": {"core_hours": 19.72, "card_hours": 0.17}, "ωB97M-V": {"core_hours": 30.64, "card_hours": 0.32}, "searches, and other runs": {"core_hours": 692.34, "card_hours": 0.21}}}